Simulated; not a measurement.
{"formula": "GdMnO3", "space_group": "Pnma", "property": "the elastic constants, and the bulk, shear and Young's moduli, in a hybrid", "method": {"name": "small strains in a hybrid, starting from the crystal as relaxed in PBE0", "program": "dft", "run_in": "PBE0", "as_run": ["The DFT code strained the relaxed crystal in PBE0. Its stresses aren't corrected for its coarse k-mesh, since we make no such correction for a magnetic insulator."], "in_general": "The crystal is strained slightly along each independent direction, in the hybrid that relaxed it and its own magnetic order. Each cell's atoms are relaxed on a coarse k-mesh, and r²SCAN's change of stress on a fine one corrects for that, except in a magnetic or correlated insulator, or where a strain nearly closes r²SCAN's gap. The moduli are Hill's means at 0 K. The DFT code relaxes the crystal and each strained cell's atoms, and gives the stresses. Our own scripts combine them and fit the constants."}, "notes": ["The DFT code strained the relaxed crystal in PBE0. Its stresses aren't corrected for its coarse k-mesh, since we make no such correction for a magnetic insulator."], "values": {"bulk_modulus_in_GPa": 163, "shear_modulus_in_GPa": 79, "Young's_modulus_in_GPa": 205}, "structure": {"cell": {"a": 5.906, "b": 7.387, "c": 5.329}, "sites": [["Gd", "4c", 0.0828, 0.25, 0.484], ["Mn", "4a", 0, 0, 0], ["O", "4c", 0.4665, 0.25, 0.6055], ["O", "8d", 0.1707, 0.5508, 0.7073]], "relaxed_in": "PBE0", "starting_structure": "a measured one from the Crystallography Open Database"}, "notes_on_the_results": {"notes": ["Elastic constants in GPa (atoms relaxed under strains of about 1%, x along a and y in the plane of a and b): C₁₁ = 202, C₁₂ = 137, C₁₃ = 98.0, C₂₂ = 317, C₂₃ = 125, C₃₃ = 264, C₄₄ = 93.8, C₅₅ = 75.7, C₆₆ = 96.9.", "A polycrystal, by Hill's mean: bulk modulus 163 GPa, shear modulus 79.5 GPa, Young's modulus 205 GPa, Poisson's ratio 0.29."]}, "run_times": {"this_calculation": ["PBE0 relaxation in a fixed cell for the elastic constants, 7 runs (20 atoms, 32 k-points, spin-polarised): from 1.8 min (5 steps) to 3.1 min (6 steps) on 16 vCPUs, summing to 16 min."]}}